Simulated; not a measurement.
{"formula": "Mg3Pt2Cu", "space_group": "Cmmm", "property": "orbital make-up of the electronic states", "method": {"name": "r²SCAN, with Löwdin's projections of the states", "program": "our DFT code", "known_error": "In our tests on 61 crystals, our DFT code and VASP agreed within 0.05 eV on a centre and 1 point on a share nine times in ten, but another choice of orbitals often changes a share by 10 to 60% of itself, and typically moves a centre by 0.1 eV, or by 0.3 for an early metal's d and 0.7 for a metal's p."}, "notes": ["Our DFT code projects the states on free atoms' orbitals, made orthogonal by Löwdin's method, and our own script averages over energy, so counts and shares are approximate.", "A shell's centre is the mean energy of the middle 80% of its filled states, over all its element's atoms, and its marks are the means around their 10% and 90% points. Its count includes its share of the bonds, so a formally empty shell has one too.", "Energies are from the Fermi level, and states are counted down to −12 eV. A shell may have gaps between its marks, so its centre is a mean and needn't be a level. Weight in a distant band can pull a mark far out, and the centre too.", "Densities of states are of both spins, and are converged to about 5%, except beside narrow peaks and in dips. Those at the Fermi level are averaged over about 0.1 eV, so beside a steep edge they take in its tail.", "These states are calculated without spin–orbit coupling, which would split Pt 5d."], "caution": "Some of these results are doubtful; see the notes after them.", "structure": {"cell": {"a": 4.258, "b": 12.809, "c": 3.392}, "sites": [["Mg", "2a", 0, 0, 0], ["Mg", "4i", 0, 0.3314, 0], ["Pt", "4j", 0, 0.1629, 0.5], ["Cu", "2c", 0.5, 0, 0.5]], "relaxed_in": "r²SCAN", "starting_structure": "a calculated one from the Alexandria database"}, "values": {"filled_shells": {"Pt 5d": {"electrons_per_atom": 9.4, "centre_eV": -3.34, "lower_mark_eV": -4.7, "upper_mark_eV": -2.0}, "Cu 3d": {"electrons_per_atom": 9.8, "centre_eV": -3.1, "lower_mark_eV": -4.0, "upper_mark_eV": -2.4}}, "states_at_the_fermi_level_per_eV_per_atom": 0.31, "mean_states_per_eV_per_atom_in_ranges_from_the_fermi_level": {"−1.5 to 0 eV": 0.3, "−0.3 to 0 eV": 0.32, "0 to 0.3 eV": 0.31, "0 to 1.5 eV": 0.29}, "shares_at_the_fermi_level_percent": {"Pt 5d": 22, "Cu 3d": 5, "the rest": 74}, "states_at_the_fermi_level_per_eV_per_atom_of_its_element": {"Pt 5d": 0.2, "Cu 3d": 0.087}}, "ground_state": {"method": "r²SCAN", "program": "our DFT code", "energy_above_hull_meV_per_atom": 57, "magnetic_order": "none"}, "notes_on_the_results": {"notes": ["Within 1.5 eV of the Fermi level the density of states, per eV and atom and averaged over about 0.1 eV, is highest (0.36) at −0.40 eV. Within 1.5 eV of the Fermi level it is lowest (0.26) at −0.90 eV.", "The rest of the states lies in shells that aren't named, such as most elements' outer s, or in no orbital, as between the atoms. At the Fermi level it is so large that the named shells are a poor description. Most metals' empty p shells aren't projected on, so their neighbours' counts and shares take in part of that weight."]}, "run_times": {"this_property": ["Our DFT code, r²SCAN single point with density of states (6 atoms, 891 k-points, 4,864-point k-mesh for the density of states): 17 s on 16 vCPUs (AMD EPYC)."]}}